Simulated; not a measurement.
{"material": "SnSSe (S–Sn–Se from the bottom) on HfSe₂, parallel", "series": ["One layer on HfSe₂, parallel, on a common lattice: the upper layer changes", "SnSSe (S–Sn–Se from the bottom) on one layer, parallel, on a common lattice: the lower layer changes"], "method": "Plane-wave PAW DFT in VASP, with static nuclei and a dipole correction, for a free-standing stack. It's relaxed in r²SCAN+rVV10 at 380 eV and 12×12 k-points, and again in each of rev-vdW-DF2, optB86b-vdW and LDA, on that method's own lattice. The layers are strained to one lattice, at which their tensions cancel, so there is no moiré. HSE06-D3(BJ) gives single points on the r²SCAN+rVV10 structures, at 350 eV and 9×9 k-points. Levels are generalised Kohn–Sham ones, on the mesh and the lines of symmetry, or for HSE06 on its mesh and at the main method's edges and valleys. Spin–orbit coupling is left out unless it's named, and starts with spin were tried in r²SCAN+rVV10. Each layer's type of structure is assumed, and it may never have been made in that form. The whole upper layer is shifted along the cell's long diagonal, and at each shift only its mean place in the plane is held. Each stacking keeps its symmetry, which in the hollows is threefold. Barriers and stresses are read from a Fourier series through those energies and slopes. Real bilayers switch by moving their walls, so the barrier gives no coercive field. Where a gap is closed, or so small that the smearing lets charge cross it, those k-points are too few. So unless a doubt says otherwise, the levels there, and any step and moved electrons, are from single points with 30×30 k-points and a smearing of 0.01 eV. Two hollows whose steps are subtracted share those settings. A stacking's energy is also from those points if both it and the first hollow have one. The structures, modes, binding energies, sliding curves and barriers keep the usual settings. The FFT grids are set by hand, so that compared runs share them, and VASP warns wherever one is under its accurate size.", "definitions": "In the eclipsed stacking the facing anions lie over each other, and the hollow ones are a third and two thirds of the cell's long diagonal from it. A stacking's letters are its planes' sites from the bottom, with capitals for the anions and a space between layers. Two layers are parallel if the sites run the same way from the first plane of each to its second. The binding energy is against the layers alone on the same lattice, per area of one interface, and a spacing is between the facing planes of atoms. The potential's step is the electrostatic potential in the vacuum above less that below, and so is positive where the dipole points up. An electron's vacuum level is that much higher below than above. The polarisation is the dipole per area, which is ε₀ times the step. The moved electrons are those that cross the middle of a gap as the layers are put together.", "known_errors": ["Against measurements, r²SCAN+rVV10's mean absolute error, as a share of their mean, is 16% for the steps of BN's and four dichalcogenides' parallel stacks of 2 to 6 layers (chiefly Wang et al., arXiv:2108.07659, and Cao et al., arXiv:2407.20303; 14 values, mostly too low; 18% in changes between like cases, with 13 of 16 the right way; mark met); 2.8% for a BN bilayer's steps up to 1.7 GPa (arXiv:2609.30491; 5 values, mostly too high; 13% in changes between like cases, with 10 of 10 the right way; mark met); 6% for the splittings at K between the layers of WSe₂ (2 values; 36% in changes between like cases, with 1 of 1 the right way; mark met); 7% for bilayers' shear modes (10 values, mostly too low; 29% in changes between like cases, with 4 of 4 the right way; mark met); 6% for their breathing modes (7 values, mostly too low; 48% in changes between like cases, with 5 of 5 the right way; mark met); 51% for a shear wall's width in WS₂ (Weston et al., arXiv:1911.12664, who don't define it; 1 value, too high; mark missed); 0.3% for hexagonal layers' lattice constants, against their bulk crystals' (11 values, mostly too high; 2.2% in changes between like cases, with 53 of 53 the right way; mark met); 1.6% for the distances between layers' middles, against their bulk crystals' (13 values, mostly too high; 3.4% in changes between like cases, with 67 of 67 the right way; mark met). The marks are our own, and were set beforehand.", "Barriers and binding energies weren't checked against measurements. In an early sample of these bilayers, the bridge's energy differs from the RPA's by 6% (40 cases, and 30% at worst) in r²SCAN+rVV10, and by 77% (40 cases, mostly above, and 124% at worst) in HSE06-D3(BJ). Neither the RPA nor HSE06-D3(BJ) has its own spacings, on which that energy depends steeply.", "The LDA has no long-range dispersion. Its binding energies in an early sample of bilayers differ from r²SCAN+rVV10's by 34% (144 cases, mostly below, and 50% at worst).", "In an early sample, Quantum ESPRESSO differs from VASP by 7% (47 cases, mostly below, and at worst −9.9 against +1.9 mV) in the step, and 11% (56 cases, mostly below, and 18% at worst) in the bridge's energy. Each such percentage is the sum of the differences' sizes over the sum of the values'. A later case can differ by more than the sample's worst.", "A Janus layer's own step differs between the codes through Quantum ESPRESSO's potentials, which were made for PBE. In one MoSSe layer its step is 11% under VASP's with PseudoDojo's and 5% over with SG15's, while harder potentials move VASP's by under 2%.", "Band edges and gaps weren't checked against measurements. These methods' gaps, HSE06's included, are usually under a free layer's quasiparticle gap."], "doubts": ["Some of these results are doubtful; see the notes after them."], "layers_from_the_bottom": [{"layer": "HfSe₂", "structure": "octahedral (T)", "r²SCAN+rVV10": {"own_lattice_constant_A": 3.748, "strain_percent": -0.16, "size_of_its_own_step_V": 0.0}}, {"layer": "SnSSe (S–Sn–Se from the bottom)", "structure": "octahedral (T)", "r²SCAN+rVV10": {"own_lattice_constant_A": 3.736, "strain_percent": 0.16, "size_of_its_own_step_V": 0.302}}], "symmetry": "The two hollow stackings aren't related by symmetry, so they can differ in energy, and their dipoles needn't be opposite.", "lattice_constant_A": {"r²SCAN+rVV10": 3.742, "rev-vdW-DF2": 3.746, "optB86b-vdW": 3.739, "LDA": 3.685}, "binding_energy_in_the_lower_hollow_meV_per_A2": {"r²SCAN+rVV10": 16.75, "LDA": 13.09}, "stackings": {"first hollow": {"sites": "AbC AbC", "spacing_A": {"r²SCAN+rVV10": 3.041, "rev-vdW-DF2": 2.917, "optB86b-vdW": 2.929, "LDA": 2.757}, "potential's_step_mV": {"r²SCAN+rVV10": 229.3, "rev-vdW-DF2": 182.2, "optB86b-vdW": 196.1, "LDA": 137.7, "HSE06-D3(BJ)": 256.3}, "upward_force_left_on_the_upper_layer_eV_per_A_per_cell": {"HSE06-D3(BJ)": -0.109}, "electrons_moved_up_1e12_per_cm2": {"r²SCAN+rVV10": [2.97]}, "shear_mode_of_rigid_layers_per_cm": {"r²SCAN+rVV10": 16.4, "rev-vdW-DF2": 17.7, "optB86b-vdW": 17.5, "LDA": 19.6}, "breathing_mode_of_rigid_layers_per_cm": {"r²SCAN+rVV10": 28.1, "rev-vdW-DF2": 29.5, "optB86b-vdW": 29.2, "LDA": 32.4}, "gap_eV": {"r²SCAN+rVV10": 0.567, "LDA": 0.12, "HSE06": 0.925}, "valence_and_conduction_edges_against_the_vacuum_above_eV": {"r²SCAN+rVV10": [-5.668, -5.101], "LDA": [-5.48, -5.359], "HSE06": [-5.831, -4.906]}, "their_places": {"r²SCAN+rVV10": ["Γ, with 100% and 0% on the layers from the bottom", "M, with 14% and 86% on the layers from the bottom"], "rev-vdW-DF2 with spin–orbit coupling": ["Γ, with 100% and 0% on the layers from the bottom", "M, with 22% and 78% on the layers from the bottom"], "HSE06": ["Γ, with 100% and 0% on the layers from the bottom", "M, with 18% and 82% on the layers from the bottom"]}}, "second hollow": {"sites": "AbC BcA", "energy_over_the_first_hollow_meV_per_cell": {"r²SCAN+rVV10": 15.61, "optB86b-vdW": 23.14, "LDA": 32.9, "HSE06-D3(BJ)": 28.06}, "spacing_A": {"r²SCAN+rVV10": 3.158, "rev-vdW-DF2": 3.064, "optB86b-vdW": 3.071, "LDA": 2.937}, "potential's_step_mV": {"r²SCAN+rVV10": 212.1, "rev-vdW-DF2": 182.9, "optB86b-vdW": 193.6, "LDA": 129.8, "HSE06-D3(BJ)": 241.2}, "upward_force_left_on_the_upper_layer_eV_per_A_per_cell": {"HSE06-D3(BJ)": -0.102}, "electrons_moved_up_1e12_per_cm2": {"r²SCAN+rVV10": [2.81]}, "shear_mode_of_rigid_layers_per_cm": {"r²SCAN+rVV10": 12.4, "rev-vdW-DF2": 12.2, "optB86b-vdW": 12.2, "LDA": 12.1}, "breathing_mode_of_rigid_layers_per_cm": {"r²SCAN+rVV10": 27.7, "rev-vdW-DF2": 28.5, "optB86b-vdW": 28.3, "LDA": 29.8}, "gap_eV": {"r²SCAN+rVV10": 0.539, "rev-vdW-DF2 with spin–orbit coupling": -0.006, "LDA": 0.083, "HSE06": 0.907}, "valence_and_conduction_edges_against_the_vacuum_above_eV": {"r²SCAN+rVV10": [-5.668, -5.129], "rev-vdW-DF2 with spin–orbit coupling": [-5.338, -5.344], "LDA": [-5.454, -5.371], "HSE06": [-5.831, -4.924]}, "their_places": {"r²SCAN+rVV10": ["Γ, with 100% and 0% on the layers from the bottom", "M, with 8% and 92% on the layers from the bottom"], "rev-vdW-DF2 with spin–orbit coupling": ["Γ, with 100% and 0% on the layers from the bottom", "M, with 11% and 89% on the layers from the bottom"], "HSE06": ["Γ, with 100% and 0% on the layers from the bottom", "M, with 9% and 91% on the layers from the bottom"]}}, "bridge": {"sites": "midway between the hollows", "energy_over_the_first_hollow_meV_per_cell": {"r²SCAN+rVV10": 23.61, "LDA": 34.76, "HSE06-D3(BJ)": 39.05}, "spacing_A": {"r²SCAN+rVV10": 3.21, "LDA": 2.962}, "potential's_step_mV": {"r²SCAN+rVV10": 258.2, "LDA": 197.6, "HSE06-D3(BJ)": 281.6}, "upward_force_left_on_the_upper_layer_eV_per_A_per_cell": {"HSE06-D3(BJ)": -0.101}}, "eclipsed": {"sites": "AbC CaB", "energy_over_the_first_hollow_meV_per_cell": {"r²SCAN+rVV10": 83.49, "optB86b-vdW": 92.49, "LDA": 91.85, "HSE06-D3(BJ)": 136.02}, "spacing_A": {"r²SCAN+rVV10": 3.749, "rev-vdW-DF2": 3.639, "optB86b-vdW": 3.64, "LDA": 3.547}, "potential's_step_mV": {"r²SCAN+rVV10": 374.5, "rev-vdW-DF2": 368.9, "optB86b-vdW": 381.7, "LDA": 322.3, "HSE06-D3(BJ)": 380.4}, "upward_force_left_on_the_upper_layer_eV_per_A_per_cell": {"HSE06-D3(BJ)": -0.085}}}, "sliding_between_the_hollows": {"change_in_the_step_from_the_first_to_the_second_mV": {"r²SCAN+rVV10": -17.2, "rev-vdW-DF2": 0.7, "optB86b-vdW": -2.5, "LDA": -7.9, "HSE06-D3(BJ)": -15.1}, "half_the_change_in_polarisation_pC_per_m": {"r²SCAN+rVV10": 0.076, "rev-vdW-DF2": 0.003, "optB86b-vdW": 0.011, "LDA": 0.035, "HSE06-D3(BJ)": 0.067}, "methods_agree_on_that_change's_sign": "too small to tell in some", "methods_agree_on_the_lower_hollow": "yes", "barrier_from_the_lower_hollow_meV_per_cell": {"r²SCAN+rVV10": 24.41, "LDA": 38.16}, "barrier_from_the_lower_hollow_meV_per_A2": {"r²SCAN+rVV10": 2.013, "LDA": 3.244}, "barrier_from_the_higher_hollow_meV_per_cell": {"r²SCAN+rVV10": 8.8, "LDA": 5.26}, "largest_shear_stress_out_of_the_lower_hollow_MPa": {"r²SCAN+rVV10": 417.0, "optB86b-vdW": 490.0, "LDA": 616.0}}, "r²SCAN+rVV10_along_the_long_diagonal": {"shift_from_the_eclipsed_stacking_A": [0.0, 1.08, 2.161, 2.701, 3.241, 3.781, 4.321, 5.401], "energy_meV_per_cell": [83.49, 54.53, 0.0, 11.89, 23.61, 21.71, 15.61, 56.75], "spacing_A": [3.749, 3.455, 3.041, 3.121, 3.21, 3.203, 3.158, 3.484], "potential's_step_mV": [374.5, 331.8, 229.3, 248.7, 258.2, 236.2, 212.1, 325.2]}, "r²SCAN+rVV10_structure_in_the_first_hollow": {"cell_A": [[3.2409, -1.8711, 0.0], [3.2409, 1.8711, 0.0], [0.0, 0.0, 24.0]], "fractional_positions": {"Se": "0.0000 0.0000 0.3082; 0.6667 0.6667 0.4383; 0.6667 0.6667 0.6918", "Hf": "0.3333 0.3333 0.3733", "S": "0.0000 0.0000 0.5650", "Sn": "0.3333 0.3333 0.6253"}}, "notes_on_the_results": {"doubts": ["In rev-vdW-DF2 with spin–orbit coupling and LDA the gap in the first hollow is under 0.15 eV, or closed (bands that overlap can show as a negative gap, or as a small positive one). So small a gap is rough, since the k-mesh and the smearing can move it by a few hundredths of an eV or more.", "In rev-vdW-DF2 with spin–orbit coupling and LDA the gap in the second hollow is under 0.15 eV, or closed (bands that overlap can show as a negative gap, or as a small positive one). So small a gap is rough, since the k-mesh and the smearing can move it by a few hundredths of an eV or more.", "No result for the RPA: It wasn't run, since a GGA's gap is too small for the RPA on this mesh."]}, "run_times": ["r²SCAN+rVV10 relaxation in VASP, 15 runs (3 to 6 atoms): 61 to 456 s each on 8 vCPUs (AMD EPYC, Intel Xeon).", "r²SCAN+rVV10 relaxation in VASP, 6 runs (6 atoms): 374 to 596 s each on 16 vCPUs (AMD EPYC, Intel Xeon).", "r²SCAN+rVV10 single point and bands in VASP, 2 runs (6 atoms): 90 to 150 s each on 16 vCPUs (AMD EPYC).", "r²SCAN+rVV10 single points in VASP, 2 runs (6 atoms): 460 to 491 s each on 8 vCPUs (AMD EPYC, Intel Xeon).", "rev-vdW-DF2 relaxation in VASP, 18 runs (3 to 6 atoms): 29 to 506 s each on 8 vCPUs (AMD EPYC, Intel Xeon).", "rev-vdW-DF2 single points in VASP (6 atoms): 56 s on 16 vCPUs (AMD EPYC).", "rev-vdW-DF2 single point and bands in VASP, 2 runs (6 atoms): 117 to 147 s each on 8 vCPUs (AMD EPYC).", "rev-vdW-DF2 single point and bands with spin–orbit coupling in VASP, 2 runs (6 atoms): 331 to 457 s each on 16 vCPUs (AMD EPYC).", "rev-vdW-DF2 single point and bands with spin–orbit coupling in VASP, 2 runs (6 atoms): 406 to 407 s each on 32 vCPUs (AMD EPYC).", "rev-vdW-DF2 single points in VASP, 2 runs (6 atoms): 278 to 289 s each on 8 vCPUs (AMD EPYC).", "optB86b-vdW relaxation in VASP, 18 runs (3 to 6 atoms): 40 to 988 s each on 8 vCPUs (AMD EPYC, Intel Xeon).", "optB86b-vdW single points in VASP (6 atoms): 159 s on 16 vCPUs (AMD EPYC).", "optB86b-vdW single point and bands in VASP, 2 runs (6 atoms): 126 to 146 s each on 8 vCPUs (Intel Xeon).", "optB86b-vdW single points in VASP, 2 runs (6 atoms): 271 to 283 s each on 8 vCPUs (AMD EPYC).", "LDA relaxation in VASP, 18 runs (3 to 6 atoms): 20 to 783 s each on 8 vCPUs (AMD EPYC, Intel Xeon).", "LDA single points in VASP (6 atoms): 66 s on 16 vCPUs (AMD EPYC).", "LDA single point and bands in VASP, 2 runs (6 atoms): 157 to 178 s each on 8 vCPUs (AMD EPYC).", "LDA single points in VASP, 2 runs (6 atoms): 182 to 186 s each on 8 vCPUs (AMD EPYC, Intel Xeon).", "LDA single points in VASP (6 atoms): 71 s on 32 vCPUs (AMD EPYC).", "HSE06-D3(BJ) single point in VASP, 4 runs (6 atoms): 1,031 to 2,148 s each on 32 vCPUs (AMD EPYC).", "r²SCAN+rVV10 single points with spin in VASP, 2 runs (6 atoms): 183 to 359 s each on 8 vCPUs (AMD EPYC, Intel Xeon).", "r²SCAN+rVV10 single points of the layers, together and alone, in VASP, 2 runs (6 atoms): 172 to 266 s each on 8 vCPUs (AMD EPYC)."]}